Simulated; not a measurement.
{"formula": "Rb3Sn4Cl12", "space_group": "Im-3", "property": "magnetic ground state among collinear orders", "method": {"name": "r²SCAN+rVV10", "program": "dft", "known_error": "On oxides and halides that come out as metals without a U in our tests, it told rightly whether a magnet has a net moment or is an antiferromagnet in 25 of 44, and gave moments to 32 of 38 that have no magnetic order. Its competing phases and elements may have used any of our builds. Put on one zero, their energies agreed within 0.13 meV per atom in nine of ten, but about one magnetic run in fifty ended in another state."}, "notes": ["The values leave out spin–orbit coupling."], "caution": "Some of these results are doubtful; see the notes after them.", "values": {"magnetic_order": "none", "kind_of_order_is_decided_in_this_method": true, "net_moment_μB_per_formula_unit": 0.0}, "structure": {"cell": {"a": 10.753}, "sites": [["Rb", "6b", 0, 0.5, 0.5], ["Sn", "8c", 0.25, 0.25, 0.25], ["Cl", "24g", 0, 0.2291, 0.2834]], "relaxed_in": "r²SCAN+rVV10", "starting_structure": "a calculated one from the Alexandria database"}, "ground_state": {"method": "r²SCAN+rVV10", "program": "dft", "energy_above_hull_meV_per_atom": 84}, "notes_on_the_results": {"notes": ["No moments survive from a start with parallel spins.", "In our runs, under 1% of the halogen-rich crystals that began from a measured structure were metals without moments. So the real crystal may distort, split its valences or take moments, and have a gap, though HSE06 seldom opened one in such a metal's own structure."]}}